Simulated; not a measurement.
{"material": "amorphous SiO₂/largely crystalline HfO₂ with an oxide layer of 75% Dy and 25% Sc", "family": "dipole layers between amorphous silica and largely crystalline hafnia", "design": {"dopant": "Sc", "codopant": "Dy", "share": 75}, "added_cations_1e14_per_cm2": {"Dy": 5.44, "Sc": 1.81}, "method": "Learned potentials made this structure. NEP89 quenched the two films, and PET-MAD relaxed them, and then, with every mass set to 25 u, melted the middle of the stack at 5000 K, held it at 3200 K for 4.5 ps, cooled it to 1400 K in 9 ps and then to 100 K, and relaxed it. r²SCAN in our DFT code at 500 eV (PAW, Γ point, dipole correction) then relaxed it for up to 12 steps, towards 0.12 eV/Å. Atoms tagged 0 stayed where the potentials put them, and those tagged 2 moved as one body. The undoped stacks' and crystalline oxides' values were calculated beforehand in our DFT code, with the same PAW files. A threshold shift is the vacuum step of a blank, which is the same stack with a layer of HfO₂, less this stack's. The learned potential is poor for open 4f shells, so it melted Y in place of Dy, and only the DFT relaxation tells the two apart. There Dy is trivalent, with its 4f electrons held in the core, so their levels are left out of the gap.", "check_against_measurements": "This method missed its check: for six elements, differences between mean shifts were 0.32 V off, where 0.25 was allowed and predicting no change gives 0.44. That supports a large change's direction, and not its size. The other quantities are unchecked. Measured with Dy alone, in other stacks: about −0.25 V from a 1 nm cap, of which an unknown share reached the interface (Van Elshocht et al., Journal of Vacuum Science and Technology B 27, 209, 2009). Measured with Sc alone, in other stacks: −0.05 V for a whole film of its oxide, with fixed charge taken out (Adachi et al., ECS Transactions 11(4), 157, 2007).", "limits": "There is no silicon channel, gate metal or fixed charge, and the layer was put at the interface by hand. The potentials have no explicit long-range electrostatics. PET-MAD's energies favour large dipoles more than r²SCAN's do, so it probably exaggerates differences between layers. The slab's free faces can set its gap. The melt's height is fixed by an assumed volume for each oxide, which the added thickness mostly repeats.", "note": "This is one small glass. Its step scatters from glass to glass by 0.6 to 1.2 V, depending on the layer, so only the mean of many is a prediction. A state's shares are as our DFT code divides it among the atoms, and another division would give other shares.", "caution": "Some of these results are doubtful; see the notes after them.", "zero_of_the_shifts": "The blank only adds HfO₂ to HfO₂, which should shift nothing, yet its vacuum step lies 0.26 ± 0.05 V from that of the stack with no layer, for an unknown cause. So the zero of these shifts is unsure by about that much, and those from the blank were mostly more negative than the measured ones.", "threshold_shift_of_all_cells_V": {"mean": -0.432, "standard_error": 0.078, "cells": 127, "mean_from_the_stack_with_no_layer": -0.169}, "r2SCAN": {"vacuum_step_hafnia_less_silica_eV": -1.089, "slab_gap_eV": 4.358, "highest_filled_state_shares": {"Si": 0.01, "O": 0.95, "Hf": 0.01, "Dy": 0.02, "Sc": 0.0}, "lowest_empty_state_shares": {"Si": 0.0, "O": 0.4, "Hf": 0.6, "Dy": 0.0, "Sc": 0.0}, "threshold_shift_V": -0.152, "largest_force_left_eV_per_angstrom": 0.106, "dopants": {"Dy": {"effective_coordination_number": 4.9, "oxygen_bond_angstrom": 2.249, "share_of_its_oxygens_on_Si": 0.52, "share_of_its_oxygens_on_Hf": 0.48}, "Sc": {"effective_coordination_number": 3.98, "oxygen_bond_angstrom": 1.998, "share_of_its_oxygens_on_Si": 0.56, "share_of_its_oxygens_on_Hf": 0.44}}, "Si_O_Si_bridges": 39, "oxygens_on_one_Si": 19, "O_O_bonds": 0}, "structure_from_the_learned_potentials": {"cell_angstrom": [10.5, 10.5, 29.0], "elements": "Si Si O O O O Si Si O Si Si Si O O Si O O O O O Si Si Si O Si Si O O Si Si O Si O O O O O Si Si O O O O O O O O O O O Si O Si O O O Si O O O Si O O O O O O O O Si Si O O O O O Hf Hf Hf O O O Hf O O O O O Hf O Hf O Hf O O O O Hf O O Hf O Hf Hf Hf O O Hf Hf O Hf O O O O O Hf O O O O O Hf Hf Hf O Hf O Hf O O O O O O Hf O O O O O Hf O Hf O O Dy Dy O Dy O O O O Dy O O O O Sc Dy Sc O Dy", "tags": "11101110100010000010101010011111000100001110011001001010010111100110010111211111121212222121212112221222111211222212111221212112221111222222112111111111111111111111", "positions_angstrom": [[2.768, 3.182, 15.191], [8.297, 0.896, 9.145], [1.951, 5.788, 9.592], [2.651, 1.291, 7.161], [3.494, 9.965, 15.999], [8.537, 6.818, 12.109], [7.63, 9.783, 19.132], [8.625, 1.405, 6.052], [5.829, 6.858, 11.765], [2.862, 2.906, 7.092], [1.826, 6.92, 8.444], [10.411, 3.842, 6.002], [1.802, 2.989, 13.913], [6.499, 3.457, 7.325], [7.624, 4.631, 7.369], [4.256, 3.054, 6.17], [7.015, 5.874, 6.545], [8.949, 10.359, 5.629], [6.96, 9.047, 12.494], [7.37, 8.236, 5.503], [0.179, 0.099, 11.079], [3.783, 0.12, 7.199], [2.829, 4.421, 9.922], [3.461, 9.398, 6.168], [7.259, 7.688, 11.637], [7.291, 8.768, 8.71], [8.755, 1.414, 7.695], [5.999, 0.181, 15.333], [9.125, 5.318, 12.352], [7.914, 3.868, 10.165], [3.975, 2.064, 15.33], [4.661, 5.691, 12.1], [2.096, 7.242, 5.298], [6.136, 8.044, 7.82], [7.091, 1.838, 5.566], [8.813, 9.72, 20.321], [9.135, 4.276, 6.915], [0.604, 6.722, 5.786], [6.324, 7.329, 6.356], [3.176, 3.6, 8.55], [6.834, 2.286, 13.244], [10.441, 1.376, 12.058], [7.896, 2.288, 9.872], [7.843, 4.937, 8.933], [9.776, 2.42, 5.42], [7.491, 7.991, 10.084], [1.569, 8.364, 9.122], [1.421, 3.504, 6.585], [3.222, 7.095, 7.621], [9.239, 4.298, 11.039], [3.409, 7.758, 6.143], [8.639, 8.682, 7.75], [6.714, 3.81, 12.821], [4.869, 7.239, 5.634], [3.167, 8.782, 11.104], [10.0, 7.893, 5.521], [8.78, 8.806, 6.102], [1.582, 0.221, 10.196], [7.026, 10.352, 8.957], [6.702, 4.088, 11.199], [4.375, 0.499, 15.05], [3.48, 6.591, 12.82], [1.986, 3.489, 10.879], [5.224, 0.85, 6.974], [3.758, 9.966, 8.66], [0.182, 5.405, 12.702], [4.135, 5.012, 10.727], [0.204, 5.249, 5.165], [0.657, 6.54, 7.403], [2.582, 9.507, 9.774], [5.748, 2.313, 6.453], [9.428, 0.135, 9.987], [2.787, 7.516, 17.422], [6.207, 6.021, 20.128], [7.909, 2.497, 23.83], [0.842, 9.401, 20.009], [9.884, 7.865, 19.746], [4.893, 4.271, 19.654], [4.919, 7.709, 19.651], [5.13, 7.853, 14.754], [8.832, 0.273, 18.194], [2.659, 6.002, 23.823], [2.094, 5.996, 18.561], [10.35, 2.5, 23.772], [3.742, 2.525, 20.004], [7.911, 5.996, 23.825], [2.652, 9.501, 23.827], [10.304, 7.752, 21.816], [9.055, 7.749, 23.402], [8.817, 4.368, 17.818], [6.468, 9.497, 22.302], [1.009, 2.46, 20.179], [9.056, 0.746, 23.404], [0.883, 6.046, 20.207], [7.581, 4.244, 22.013], [9.18, 2.189, 16.123], [3.776, 9.365, 19.33], [3.802, 0.748, 23.402], [5.054, 0.747, 21.818], [7.584, 0.744, 22.016], [2.293, 2.548, 18.545], [5.055, 7.746, 21.816], [3.802, 7.75, 23.399], [3.805, 4.249, 23.404], [10.337, 3.82, 16.495], [6.201, 2.461, 20.026], [3.264, 4.697, 15.388], [1.219, 6.002, 22.296], [10.228, 0.736, 19.733], [6.243, 4.362, 18.116], [6.469, 5.996, 22.301], [7.582, 7.748, 22.014], [5.054, 4.247, 21.819], [10.306, 0.748, 21.817], [0.677, 9.265, 16.625], [10.351, 6.001, 23.77], [10.216, 7.479, 16.035], [9.009, 2.494, 19.684], [3.627, 6.198, 19.865], [2.332, 7.752, 22.008], [2.334, 0.751, 22.011], [6.283, 9.393, 20.19], [6.468, 2.494, 22.302], [7.447, 6.064, 18.201], [1.216, 9.501, 22.297], [0.806, 4.256, 18.288], [4.848, 0.755, 19.648], [10.346, 9.501, 23.772], [1.219, 2.5, 22.299], [2.657, 2.501, 23.828], [8.197, 6.91, 16.388], [3.322, 4.334, 18.28], [8.809, 6.034, 19.786], [5.34, 4.648, 13.163], [5.093, 9.497, 23.77], [9.056, 4.245, 23.4], [5.099, 2.497, 23.776], [5.101, 6.001, 23.776], [7.904, 9.497, 23.835], [2.333, 4.25, 22.013], [8.666, 9.627, 15.348], [9.907, 4.314, 19.752], [10.305, 4.246, 21.814], [2.451, 9.706, 17.652], [1.244, 7.582, 14.52], [0.966, 0.862, 18.081], [1.277, 7.432, 12.371], [6.621, 8.542, 16.142], [5.773, 7.342, 17.853], [4.657, 8.732, 12.741], [3.541, 1.0, 18.087], [8.084, 4.584, 13.374], [4.181, 0.113, 13.507], [1.703, 2.837, 16.445], [7.554, 0.37, 13.794], [0.189, 7.116, 17.998], [8.068, 8.285, 18.546], [0.054, 5.529, 15.685], [6.472, 0.321, 18.352], [0.767, 3.187, 12.3], [7.508, 2.452, 18.098], [9.886, 0.296, 16.491], [0.176, 9.18, 11.859], [3.269, 6.796, 15.253]]}, "structure_after_r2SCAN": {"cell_angstrom": [10.5, 10.5, 29.0], "elements": "Si Si O O O O Si Si O Si Si Si O O Si O O O O O Si Si Si O Si Si O O Si Si O Si O O O O O Si Si O O O O O O O O O O O Si O Si O O O Si O O O Si O O O O O O O O Si Si O O O O O Hf Hf Hf O O O Hf O O O O O Hf O Hf O Hf O O O O Hf O O Hf O Hf Hf Hf O O Hf Hf O Hf O O O O O Hf O O O O O Hf Hf Hf O Hf O Hf O O O O O O Hf O O O O O Hf O Hf O O Dy Dy O Dy O O O O Dy O O O O Sc Dy Sc O Dy", "tags": "11101110100010000010101010011111000100001110011001001010010111100110010111211111121212222121212112221222111211222212111221212112221111222222112111111111111111111111", "positions_angstrom": [[2.807, 3.255, 15.042], [8.287, 0.903, 9.141], [1.966, 5.803, 9.598], [2.651, 1.291, 7.161], [3.489, 10.05, 15.808], [8.554, 6.836, 12.089], [7.694, 9.854, 18.926], [8.625, 1.405, 6.052], [5.848, 6.863, 11.699], [2.862, 2.906, 7.092], [1.826, 6.92, 8.444], [10.411, 3.842, 6.002], [1.812, 3.094, 13.784], [6.499, 3.457, 7.325], [7.624, 4.631, 7.369], [4.256, 3.054, 6.17], [7.015, 5.874, 6.545], [8.949, 10.359, 5.629], [6.973, 9.066, 12.426], [7.37, 8.236, 5.503], [0.169, 0.107, 11.061], [3.783, 0.12, 7.199], [2.827, 4.422, 9.913], [3.461, 9.398, 6.168], [7.276, 7.69, 11.605], [7.291, 8.768, 8.71], [8.755, 1.414, 7.695], [6.02, 0.235, 15.194], [9.145, 5.341, 12.323], [7.908, 3.869, 10.159], [4.005, 2.135, 15.13], [4.682, 5.711, 12.065], [2.096, 7.242, 5.298], [6.136, 8.044, 7.82], [7.091, 1.838, 5.566], [8.873, 9.789, 20.125], [9.135, 4.276, 6.915], [0.604, 6.722, 5.786], [6.324, 7.329, 6.356], [3.176, 3.6, 8.55], [6.856, 2.341, 13.23], [10.408, 1.379, 12.039], [7.868, 2.293, 9.861], [7.843, 4.937, 8.933], [9.776, 2.42, 5.42], [7.526, 7.979, 10.06], [1.549, 8.379, 9.082], [1.421, 3.504, 6.585], [3.222, 7.095, 7.621], [9.242, 4.285, 11.028], [3.409, 7.758, 6.143], [8.639, 8.682, 7.75], [6.729, 3.858, 12.818], [4.869, 7.239, 5.634], [3.123, 8.769, 11.068], [10.0, 7.893, 5.521], [8.78, 8.806, 6.102], [1.566, 0.238, 10.173], [7.026, 10.352, 8.957], [6.712, 4.123, 11.194], [4.408, 0.567, 14.879], [3.509, 6.628, 12.752], [1.945, 3.477, 10.813], [5.224, 0.85, 6.974], [3.758, 9.966, 8.66], [0.209, 5.431, 12.622], [4.137, 4.984, 10.724], [0.204, 5.249, 5.165], [0.657, 6.54, 7.403], [2.557, 9.517, 9.748], [5.748, 2.313, 6.453], [9.42, 0.149, 9.975], [2.835, 7.586, 17.264], [6.264, 6.083, 19.922], [7.974, 2.556, 23.622], [0.905, 9.459, 19.778], [9.935, 7.938, 19.547], [4.955, 4.331, 19.451], [4.969, 7.771, 19.459], [5.157, 7.921, 14.628], [8.885, 0.358, 18.01], [2.724, 6.06, 23.616], [2.155, 6.05, 18.376], [10.416, 2.559, 23.565], [3.816, 2.582, 19.813], [7.976, 6.054, 23.617], [2.717, 9.56, 23.62], [10.369, 7.811, 21.608], [9.12, 7.808, 23.195], [8.874, 4.439, 17.626], [6.534, 9.556, 22.095], [1.075, 2.511, 19.982], [9.121, 0.805, 23.197], [0.938, 6.096, 20.006], [7.647, 4.302, 21.805], [9.242, 2.251, 15.945], [3.836, 9.43, 19.149], [3.868, 0.807, 23.195], [5.12, 0.806, 21.61], [7.649, 0.803, 21.809], [2.357, 2.604, 18.359], [5.12, 7.805, 21.608], [3.868, 7.809, 23.192], [3.87, 4.308, 23.197], [10.396, 3.886, 16.306], [6.274, 2.522, 19.813], [3.294, 4.764, 15.268], [1.284, 6.061, 22.089], [10.284, 0.809, 19.533], [6.3, 4.419, 17.919], [6.534, 6.055, 22.094], [7.648, 7.807, 21.807], [5.12, 4.306, 21.612], [10.371, 0.807, 21.609], [0.712, 9.313, 16.459], [10.417, 6.06, 23.562], [10.245, 7.544, 15.87], [9.082, 2.57, 19.475], [3.68, 6.262, 19.678], [2.398, 7.811, 21.801], [2.399, 0.81, 21.804], [6.356, 9.441, 19.983], [6.533, 2.553, 22.095], [7.499, 6.116, 18.008], [1.281, 9.56, 22.09], [0.863, 4.315, 18.094], [4.915, 0.818, 19.445], [10.412, 9.56, 23.564], [1.284, 2.559, 22.092], [2.723, 2.56, 23.621], [8.225, 6.971, 16.196], [3.384, 4.392, 18.104], [8.856, 6.108, 19.596], [5.364, 4.704, 13.157], [5.159, 9.556, 23.562], [9.121, 4.304, 23.192], [5.165, 2.556, 23.569], [5.166, 6.06, 23.568], [7.969, 9.556, 23.628], [2.399, 4.309, 21.805], [8.691, 9.694, 15.208], [9.967, 4.401, 19.552], [10.37, 4.305, 21.607], [2.485, 9.771, 17.488], [1.308, 7.637, 14.377], [1.016, 0.926, 17.882], [1.313, 7.44, 12.26], [6.67, 8.607, 15.996], [5.822, 7.406, 17.667], [4.678, 8.771, 12.641], [3.594, 1.052, 17.904], [8.108, 4.625, 13.356], [4.253, 0.189, 13.328], [1.759, 2.885, 16.285], [7.573, 0.402, 13.677], [0.234, 7.162, 17.812], [8.143, 8.367, 18.321], [0.072, 5.596, 15.504], [6.532, 0.374, 18.148], [0.718, 3.211, 12.218], [7.592, 2.514, 17.905], [9.949, 0.361, 16.308], [0.163, 9.187, 11.821], [3.309, 6.864, 15.128]]}, "notes_on_the_results": {"known_limit": "Where our DFT code holds a lanthanide's 4f shell in the core, it uses pslibrary's PAW files with an added f projector. That projector was set by agreement with VASP, so a repeat in VASP isn't wholly independent. "}, "run_times": ["melt and quench of 2 cells with the learned potential PET-MAD, 64 runs (164 atoms): 2,870 to 5,125 s each on 4 vCPUs (AMD EPYC).", "r²SCAN relaxation in our DFT code, 128 runs (164 atoms): 122 to 1,159 s each on 16 vCPUs (AMD EPYC, Intel Xeon).", "HSE06 single point in our DFT code, 4 runs (164 atoms): 461 to 818 s each on 16 vCPUs (AMD EPYC, Intel Xeon)."]}